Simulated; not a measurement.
{"formula": "Rb3Cu2PuCl9", "space_group": "C2/m", "property": "magnetic ground state among collinear orders", "method": {"name": "r²SCAN+rVV10", "program": "dft", "known_error": "On compounds of Ce, Yb and the actinides in our tests, it told rightly whether a magnet has a net moment or is an antiferromagnet in 29 of 41, and gave moments to 30 of 43 that have no magnetic order."}, "notes": ["The moments are spins alone, and a site's is that within a sphere whose radius is about 0.4 of its atom's shortest bond.", "A label such as Cl2 counts that element's sites, in the structure's order.", "The values with spin–orbit coupling rest on a further run, with no atom moved and the spins started along c. All the others leave it out. A small change in an actinide's spin doesn't show that the coupling matters little.", "The polarisation is averaged over about 0.1 eV.", "r²SCAN binds monovalent Cu in halides too weakly against divalent Cu and the metal, by 0.3 to 0.5 eV for each Cu atom in our tests against measurement. So it makes the real CuCl, CuBr and CuI unstable, and halides with less Cu too stable.", "A partly filled 5f shell has several states in r²SCAN, and a calculation can end in one that is up to 0.1 eV per atom above the lowest, with another gap and another ranking of the magnetic orders. An order of the 5f electrons can distort a crystal far more here than it really does: in our tests it strained a cubic one by 3.5%.", "The moments on plutonium are the spins alone, without the orbital moment, which opposes the spin and is usually as large or larger. The real moments on plutonium, and their order, may be quite different, or they may vanish. With five 5f electrons plutonium's real moment is about 1 μB at most, and with six it is zero, so a larger spin here doesn't mean a larger real moment.", "Without a U, r²SCAN+rVV10 can turn an insulating oxide or halide with moments into a metal.", "r²SCAN+rVV10 can give a metal moments that are too large, or that the real one lacks, and can choose the wrong order."], "caution": "Some of these results are doubtful; see the notes after them.", "values": {"magnetic_order": "ferrimagnetic", "kind_of_order_is_decided_in_this_method": true, "net_moment_μB_per_formula_unit": 4.0, "magnetisation_T": 0.12, "site_moments_μB": {"Cu": -0.29, "Pu": 4.49, "Cl2": -0.05}, "spin_polarisation_at_fermi_level_percent": 100, "whole_band_gap_of_the_insulating_spin_eV": 2.45, "with_spin_orbit": {"sizes_of_spin_moments_μB": {"Cu": 0.26, "Pu": 4.27}, "net_spin_moment_μB_per_formula_unit": 3.87}, "without_it_on_the_same_k_points": {"sizes_of_spin_moments_μB": {"Cu": 0.29, "Pu": 4.49}, "net_spin_moment_μB_per_formula_unit": 4.0}, "list_of_orders": [{"order": "parallel spins on Pu with Cu opposed", "energy_meV_per_magnetic_atom": 0}, {"order": "spins opposed in none of the Pu–Pu pairs at 7.10 Å and all at 8.93 Å", "energy_meV_per_magnetic_atom": 18.8}, {"order": "spins opposed in 2/3 of the Pu–Pu pairs at 7.10 Å and all at 8.93 Å", "energy_meV_per_magnetic_atom": 24}, {"order": "spins opposed in 1/3 of the Pu–Pu pairs at 7.10 Å and half at 8.93 Å", "energy_meV_per_magnetic_atom": 34}]}, "structure": {"cell": {"a": 12.586, "b": 6.987, "c": 8.938, "beta": 92.95}, "sites": [["Rb", "2a", 0, 0, 0], ["Rb", "4i", 0.3323, 0, 0.6959], ["Cu", "4i", 0.3374, 0, 0.1343], ["Pu", "2c", 0, 0, 0.5], ["Cl", "2b", 0, 0.5, 0], ["Cl", "4e", 0.25, 0.25, 0], ["Cl", "4i", 0.1636, 0, 0.3249], ["Cl", "8j", 0.0915, 0.2635, 0.6778]], "relaxed_in": "r²SCAN+rVV10", "starting_structure": "a calculated one from the Alexandria database"}, "ground_state": {"method": "r²SCAN+rVV10", "program": "dft", "energy_above_hull_meV_per_atom": 30}, "notes_on_the_results": {"notes": ["By their coarse meshes of k-points, the list's energies can be several meV off.", "The crystal's relaxation began in space group P-3m1 with 15 atoms in the primitive cell, and didn't keep that symmetry.", "The pairs that Cl bridges at over 140° are Cu–Cl–Cu at 4.72 Å (180°) and 4.85 Å (180°), all parallel; and Cu–Cl–Pu at 5.14 Å (174°) and 5.49 Å (179°), all opposed.", "This is the lowest state found from 12 collinear starts. The list's distances and energies, per Pu, are from rougher runs with fewer k-points, on the structure to which parallel spins first relaxed. With the two compared states relaxed and with the full k-points, the best other state whose large spins aren't parallel (spins opposed in 2/3 of the pairs at 7.10 Å and all at 8.93 Å) lies 7.8 meV per Pu higher. The list leaves out further states, from +34 up.", "Parallel spins gain 16.2 meV per Pu on leaving the crystal's symmetry, under which the electrons share a degenerate level's orbitals equally. That comes from filling some of those orbitals rather than others, together with the distortion, and mostly from the filling if the atoms hardly move.", "Spin–orbit coupling, which the search of orders leaves out, splits an f shell's levels by itself, so the real crystal may gain nothing by distorting.", "It is a half-metal, with its gap in the minority spin. r²SCAN puts the filled 5f levels of plutonium too high and the empty ones too low, which can close a gap, and then makes its magnetic order and spin polarisation unreliable.", "Spin–orbit coupling takes the ground state's density of states at the Fermi level from 0.24 to 0.30 per eV per atom."]}}